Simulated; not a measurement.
{"formula": "K3Na(SeO4)2", "space_group": "C2/c", "property": "electronic permittivity and Born charges", "method": {"name": "HSE06 perturbation theory, with the ions held, on the structure from r²SCAN", "program": "dft", "known_error": "In our tests of HSE06 on 19 crystals without moments, the electronic permittivity was typically 2% from the measured one, and at worst 35% too low."}, "notes": ["The indices and the reflectance, at normal incidence, hold well below the gap and above the vibrations, and the polarisability is by Clausius and Mossotti's relation. A single permittivity is a mean over directions, and the single index and the reflectance follow from the mean electronic permittivity. The principal indices are listed lowest first, and the birefringence is their spread.", "Tensors have x along a and y in the plane of a and b, and a Born tensor is that of the atom at its site's listed position, with a row for each direction of the field. An element's sites are numbered in the structure's order.", "The structure's stability wasn't tested in HSE06.", "The remaining notes are on the crystal's structure and ground state.", "The gap in r²SCAN is typically 20 to 30% too narrow, by our tests."], "structure": {"cell": {"a": 10.098, "b": 5.859, "c": 15.001, "beta": 89.83}, "sites": [["K", "4e", 0, 0.0499, 0.25], ["K", "8f", 0.1714, 0.4793, 0.587], ["Na", "4a", 0, 0, 0], ["Se", "8f", 0.1633, 0.4853, 0.8636], ["O", "8f", 0.0837, 0.2452, 0.8845], ["O", "8f", 0.0853, 0.3046, 0.4158], ["O", "8f", 0.1708, 0.4567, 0.2574], ["O", "8f", 0.1865, 0.0327, 0.0933]], "relaxed_in": "r²SCAN", "starting_structure": "a measured one from the Crystallography Open Database"}, "values": {"electronic_permittivity": 2.37, "refractive_index": 1.54, "principal_refractive_indices": [1.533, 1.536, 1.546], "birefringence": 0.014, "reflectance_below_the_gap": 0.045, "electronic_polarisability_Å3_per_formula_unit": 16.6, "electronic_permittivity_tensor": [[2.35, 0, 0], [0, 2.36, 0], [0, 0, 2.39]], "born_charges_e": [{"site": "K1", "mean": 1.2, "tensor": [[1.25, 0, 0.02], [0, 1.29, 0], [0.02, 0, 1.06]]}, {"site": "K2", "mean": 1.18, "tensor": [[1.13, 0, 0], [0, 1.13, 0.01], [0, 0.06, 1.3]]}, {"site": "Na", "mean": 1.29, "tensor": [[1.31, -0.01, -0.01], [-0.01, 1.31, -0.06], [0.02, 0.07, 1.26]]}, {"site": "Se", "mean": 3.01, "tensor": [[2.97, -0.05, 0.01], [-0.05, 2.99, -0.01], [0, 0.02, 3.08]]}, {"site": "O1", "mean": -1.37, "tensor": [[-1.29, -0.33, 0.09], [-0.33, -1.71, 0.15], [0.08, 0.11, -1.1]]}, {"site": "O2", "mean": -1.41, "tensor": [[-1.31, -0.3, 0.2], [-0.29, -1.57, 0.31], [0.17, 0.31, -1.34]]}, {"site": "O3", "mean": -1.28, "tensor": [[-0.97, -0.03, 0.03], [-0.03, -1.01, -0.18], [0.02, -0.16, -1.86]]}, {"site": "O4", "mean": -1.39, "tensor": [[-1.81, 0.06, -0.34], [0.07, -1.12, 0.03], [-0.3, -0.01, -1.24]]}]}, "ground_state": {"method": "r²SCAN", "program": "dft", "energy_above_hull_meV_per_atom": 0, "magnetic_order": "none"}, "run_times": {"this_property": ["HSE06 single point (28 atoms, 9 k-points): 29 s on 16 vCPUs (Intel Xeon).", "HSE06 DFPT permittivity and Born charges with their ground state (28 atoms, 9 k-points, further k-points of its own for the field's response): 3.8 min on 16 vCPUs (Intel Xeon).", "Together these used 69 vCPU-minutes."]}}